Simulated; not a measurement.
{"formula": "V2P4S13", "space_group": "P-1", "property": "a calculation that gave no result", "of": {"calculation": "magnetocrystalline anisotropy", "settings": {"functional": "r2SCAN", "self-consistent": false}}, "method": {"name": "magnetocrystalline anisotropy, for the crystal as relaxed in r²SCAN+rVV10", "program": "dft"}, "notes": ["The remaining notes are on the crystal's structure and ground state.", "Without a U, the gap in r²SCAN+rVV10 of a compound with moments on an open d shell can be several times too narrow.", "r²SCAN+rVV10 can choose the wrong magnetic order, or give one to a crystal that really has none."], "structure": {"cell": {"a": 9.112, "b": 9.717, "c": 11.637, "alpha": 72.34, "beta": 69.34, "gamma": 69.78}, "sites": [["V", "2i", 0.1021, 0.0034, 0.1122], ["V", "2i", 0.3953, 0.4976, 0.3889], ["P", "2i", 0.0027, 0.257, 0.8937], ["P", "2i", 0.2594, 0.4286, 0.2228], ["P", "2i", 0.2761, 0.0659, 0.2523], ["P", "2i", 0.3744, 0.7677, 0.4789], ["S", "2i", 0.0263, 0.1788, 0.7432], ["S", "2i", 0.0363, 0.1344, 0.2849], ["S", "2i", 0.0747, 0.5069, 0.1284], ["S", "2i", 0.1547, 0.8464, 0.9587], ["S", "2i", 0.1739, 0.3904, 0.408], ["S", "2i", 0.1962, 0.7069, 0.456], ["S", "2i", 0.2062, 0.2066, 0.9434], ["S", "2i", 0.3591, 0.999, 0.4155], ["S", "2i", 0.3679, 0.9133, 0.1431], ["S", "2i", 0.3809, 0.7335, 0.6552], ["S", "2i", 0.4006, 0.2339, 0.1472], ["S", "2i", 0.4164, 0.5551, 0.1672], ["S", "2i", 0.4126, 0.3674, 0.612]], "relaxed_in": "r²SCAN+rVV10", "starting_structure": "a measured one from the Crystallography Open Database"}, "ground_state": {"method": "r²SCAN+rVV10", "program": "dft", "energy_above_hull_meV_per_atom": 0, "magnetic_order": "ferrimagnetic"}, "notes_on_the_results": {"notes": ["The anisotropy is not settled, since the spins' response to spin–orbit coupling comes out unstable. An unstable response may be the method's fault, or the calculated collinear order may be no minimum.", "The remaining notes are on the crystal's structure and ground state.", "Its opposed V moments are equal, as in an antiferromagnet, and it counts as ferrimagnetic only because no symmetry relates their sites."]}, "run_times": {"this_calculation": ["r²SCAN single point with force-theorem magnetic anisotropy, stopped by an error, 2 runs (38 atoms, 3×3×3 k-mesh, spin-polarised): 3.9 to 4.0 min each on 16 vCPUs (AMD EPYC).", "r²SCAN single point with force-theorem magnetic anisotropy, stopped by an error (38 atoms, 3×3×3 k-mesh, spin-polarised): 3.1 min on 32 vCPUs (AMD EPYC).", "Together these used 3.8 vCPU-hours."]}}